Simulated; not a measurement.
{"formula": "Ta2PtSe6", "space_group": "C2/m", "property": "orbital make-up of the electronic states", "method": {"name": "r²SCAN+rVV10, with Löwdin's projections of the states", "program": "our DFT code", "known_error": "In our tests on 61 crystals, our DFT code and VASP agreed within 0.05 eV on a centre and 1 point on a share nine times in ten, but another choice of orbitals often changes a share by 10 to 60% of itself, and typically moves a centre by 0.1 eV, or by 0.3 for an early metal's d and 0.7 for a metal's p."}, "notes": ["Our DFT code projects the states on free atoms' orbitals, made orthogonal by Löwdin's method, and our own script averages over energy, so counts and shares are approximate.", "A shell's centre is the mean energy of the middle 80% of its filled states, over all its element's atoms, and its marks are the means around their 10% and 90% points. Its count includes its share of the bonds, so a formally empty shell has one too.", "Energies are from the Fermi level, and states are counted down to −12 eV, or −17 for Ta 5d and Se 4p. A shell may have gaps between its marks, so its centre is a mean and needn't be a level. Weight in a distant band can pull a mark far out, and the centre too.", "Densities of states are of both spins, and are converged to about 5%, except beside narrow peaks and in dips. Those at the Fermi level are averaged over about 0.1 eV, so beside a steep edge they take in its tail.", "The rest of the states lies in shells that aren't named, such as most elements' outer s, or in no orbital, as between the atoms. Most metals' empty p shells aren't projected on, so their neighbours' counts and shares take in part of that weight.", "These states are calculated without spin–orbit coupling, which would split Pt 5d, Se 4p and Ta 5d."], "caution": "The crystal's structure or ground state is in some doubt; see the notes after the results.", "structure": {"cell": {"a": 12.626, "b": 3.389, "c": 10.492, "beta": 116.66}, "sites": [["Pt", "2a", 0, 0, 0], ["Ta", "4i", 0.3205, 0, 0.71], ["Se", "4i", 0.0073, 0, 0.2382], ["Se", "4i", 0.2171, 0, 0.1262], ["Se", "4i", 0.3391, 0, 0.4594]], "relaxed_in": "r²SCAN+rVV10", "starting_structure": "a calculated one, made by putting other elements into a structure from the Materials Project or the Crystallography Open Database and relaxing it with the learned potential PET-OMat"}, "values": {"filled_shells": {"Pt 5d": {"electrons_per_atom": 8.7, "centre_eV": -3.34, "lower_mark_eV": -5.6, "upper_mark_eV": -1.4}, "Ta 5d": {"electrons_per_atom": 3.8, "centre_eV": null, "lower_mark_eV": null, "upper_mark_eV": -1.2}, "Se 4p": {"electrons_per_atom": 4.3, "centre_eV": -3.42, "lower_mark_eV": -5.9, "upper_mark_eV": -1.2}}, "states_at_the_fermi_level_per_eV_per_atom": 0.15, "mean_states_per_eV_per_atom_in_ranges_from_the_fermi_level": {"−1.5 to 0 eV": 0.48, "−0.3 to 0 eV": 0.13, "0 to 0.3 eV": 0.12, "0 to 1.5 eV": 0.24}, "shares_at_the_fermi_level_percent": {"Ta 5d": 57, "Se 4p": 25, "Pt 5d": 7, "the rest": 11}, "states_at_the_fermi_level_per_eV_per_atom_of_its_element": {"Pt 5d": 0.096, "Ta 5d": 0.37, "Se 4p": 0.055}}, "ground_state": {"method": "r²SCAN+rVV10", "program": "our DFT code", "energy_above_hull_meV_per_atom": 0, "magnetic_order": "none"}, "notes_on_the_results": {"notes": ["Part of Ta 5d lies far down, among the s bands, which pull its lower mark down to −9.7 eV, and can pull its centre too, which comes out at −3.48 eV, so neither is given as a value.", "Within 1.5 eV of the Fermi level the density of states, per eV and atom and averaged over about 0.1 eV, is highest (1.12) at −1.45 eV. Within 1.5 eV of the Fermi level it is lowest (0.11) at −0.20 eV.", "The remaining notes are on the crystal's structure and ground state.", "The crystal's relaxation moved far from the starting structure."]}, "run_times": {"this_property": ["Our DFT code, r²SCAN+rVV10 single point with density of states (9 atoms, 11×11×11 k-mesh, 21×21×21 k-mesh for the density of states): 3.0 min on 16 vCPUs (AMD EPYC)."]}}